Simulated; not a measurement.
{"formula": "Cs2Hg3I8", "space_group": "Cm", "property": "the band gap in the modified Becke–Johnson potential, a semilocal stand-in for a hybrid", "method": {"name": "the mBJ potential, starting from the crystal as relaxed in r²SCAN+rVV10", "program": "VASP 6.6.1", "run_in": "mBJ", "in_general": "Tran and Blaha's potential (2009) is made for gaps. It is self-consistent on the ground state's structure and magnetic order, without spin–orbit coupling. In our tests against measured gaps, it erred by 0.2 eV without bias for 29 common s–p semiconductors, where r²SCAN was 0.55 too low. mBJ averaged 0.7 too low for wide-gap insulators, 0.4 for empty d shells and 1.3 for copper(I). Open d shells can be far off. VASP gives the potential and its levels, and our own scripts find the band edges.", "caveats": ["The authors of mBJ fitted its two parameters to the measured band gaps of 23 solids, and this crystal may have been among them."]}, "values": {"band_gap_in_mBJ_in_eV": 2.47, "excess_of_the_least_direct_gap_over_the_band_gap_in_mBJ_in_eV": 0}, "structure": {"cell": {"a": 7.37, "b": 21.858, "c": 7.665, "beta": 110.16}, "sites": [["Cs", "4b", 0, 0.1309, 0], ["Hg", "2a", 0.2257, 0, 0.5516], ["Hg", "4b", 0.3784, 0.1942, 0.6405], ["I", "2a", 0.3204, 0, 0.9272], ["I", "2a", 0.8759, 0, 0.2753], ["I", "4b", 0.0101, 0.3067, 1.0202], ["I", "4b", 0.4606, 0.3086, 0.4961], ["I", "4b", 0.4777, 0.0943, 0.4646]], "relaxed_in": "r²SCAN+rVV10", "starting_structure": "a calculated one from the Materials Project"}, "notes_on_the_results": {"notes": ["Band gap in mBJ, by VASP, on the structure that r²SCAN+rVV10 gave: 2.47 eV, direct, at Γ.", "The potential's strength c, which follows from the cell's mean of |∇ρ|/ρ, is 1.28. Becke and Johnson's own potential has c = 1.", "Band gap in r²SCAN+rVV10 itself, by our DFT code in the ground state: 2.03 eV, direct, at Γ."]}, "run_times": {"this_calculation": ["VASP, mBJ ground state and band-edge search (13 atoms, 20 k-points): 8.4 min on 16 vCPUs (AMD EPYC)."]}}